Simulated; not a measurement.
{"material": "P6₃/mmc Zr₂InN(0001) on Pnma Ni₂Si(001)", "family": "joints between two conductors", "design": {"substrate": "Ni2Si", "film": "Zr2InN", "fit": 1}, "method": "One abrupt interface between two stoichiometric slabs in vacuum, at 0 K, with the film strained to the substrate. Each crystal was relaxed beforehand in r²SCAN+rVV10 in VASP. The learned potential PET-MAD ranked its faces and endings, and with D3 chose the arrangement, and but for a ferromagnet set the film's thinning and inner displacements and each slab's far face, which DFT holds as they are. r²SCAN+rVV10 in our DFT code (PAW, 480 eV, dipole correction) relaxed up to 6 Å on each side of the interface, and the same atoms of each slab alone, for up to three pairs of endings. The values are those of the pair with the highest work of separation less what its two cuts cost in the potential.", "check_against_measurements": {"summary": "The works were compared with published values for 30 pairs. The 6 pairs of solid elements, whose values rest on estimated surface energies, were 0.27 J/m² off (root mean square), but the 24 of a metal on a carbide, nitride or boride, mostly measured as liquid drops and then raised by 28% (the median by which the solid metals' calculated surface energies exceed their liquids' measured surface tensions), were 1.3 J/m² too high on average, and their differences hardly beat predicting none (1.15 against 1.26 J/m²). The work functions of 41 faces, nearly all of elements, were 0.31 eV off, and 0.11 eV too low on average. Works between other compounds, and the distance, are unchecked. About a fifth of the library was added after this comparison: most of its magnets, ordered alloys and semimetals, every crystal of over 24 atoms, and those with Pr, Nd or a noble gas.", "properties": {"work of separation": {"bar": "missed, with an error in a change of 1.18 J/m², against a bar of 0.45 and 1.44 for predicting no change", "least_change_taken_as_resolved": "1.45 J/m²"}, "contact potential": {"bar": "missed, with an error in a change of 0.41 eV, against a bar of 0.30 and 0.82 for predicting no change", "least_change_taken_as_resolved": "0.45 eV"}}}, "known_limit": "Where a line on other endings gives only their values, their warnings weren't printed. Such an ending may have a field, charge in its bands, next to no gap or rearranged atoms, as about half of those in a test of junctions did.", "warnings": ["Nothing tests whether the two crystals would react, or whether this interface could be grown. Other faces, endings or oxygen contents can give very different values."], "substrate": {"formula": "Ni2Si", "space_group": "Pnma", "lattice_lengths_A": [4.913, 3.698, 6.996], "face": "(001)", "cells_in_the_ending": 1, "outer_planes_before_relaxing": "Ni, Si at 0.6 Å, Ni at 1.0 Å, Ni at 1.9 Å", "bare_work_function_eV": 4.74}, "film": {"formula": "Zr2InN", "space_group": "P6_3/mmc", "lattice_lengths_A": [3.285, 3.285, 14.876], "face": "(0001)", "cells_in_the_ending": 1, "outer_planes_before_relaxing": "Zr, N at 1.3 Å, Zr at 2.5 Å", "bare_work_function_eV": 4.65}, "fit": "11 cells of Zr₂InN(0001) on 6 of Ni₂Si(001), with [14-50] along [1-20], in 109.0 Å² and 232 atoms; the film is strained by +3.9% and +2.1% in the plane and −2.3% along its normal", "values": {"work_of_separation_J_per_m2": 4.74, "shortest_distance_across_A": 2.47, "contact_potential_eV": -0.09}, "standard_errors": {}, "definitions": {"work_of_separation_J_per_m2": "The energy to part the interface into two relaxed slabs, with the film still strained.", "shortest_distance_across_A": "The shortest distance between an atom of the substrate and one of the film.", "contact_potential_eV": "The film's work function less the substrate's, on the bare faces that join."}, "search": ["the learned potential PET-MAD, with D3's dispersion, relaxed 96 placings of 6 pairs of endings, and has a work of separation of 4.90 J/m² for this one", "Ni₂Si ends, before relaxing and in one cell of its face, in Ni, Si at 0.6 Å, Ni at 1.0 Å, Ni at 1.9 Å", "Zr₂InN ends, before relaxing and in one cell of its face, in Zr, N at 1.3 Å, Zr at 2.5 Å"], "other_endings": ["in the same DFT with Ni₂Si ending in Ni, Si at 0.4 Å, Ni at 1.0 Å, Ni at 1.6 Å, which ranks 0.45 J/m² behind: contact potential +0.07 eV and work of separation 4.29 J/m²", "in the same DFT with Ni₂Si ending in Si, Ni at 0.4 Å, Ni at 1.2 Å, Si at 1.6 Å, which ranks 0.67 J/m² behind: contact potential −0.36 eV and work of separation 4.13 J/m²"], "bonding": "shortest distance across 2.47 Å (Zr–Ni, the film's atom first); contacts within 1.17 times their covalent radii and 0.7 Å of both atoms' shortest: Zr–Ni 28.4 per nm² at 2.47–3.33 Å, Zr–Si 13.8 per nm² at 2.64–3.18 Å", "structure": {"cell_A": [[7.396, 4.913, 0.0], [-7.396, 9.826, 0.0], [0.0, 0.0, 40.32]], "symbols": "Ni Si Ni Ni Si Ni Ni Si Ni Ni Si Ni Ni Si Ni Ni Si Ni Ni Si Ni Ni Si Ni Ni Si Ni Ni Si Ni Ni Si Ni Ni Si Ni Ni Si Ni Ni Si Ni Ni Si Ni Ni Si Ni Ni Si Ni Ni Si Ni Ni Si Ni Ni Si Ni Ni Si Ni Ni Si Ni Ni Si Ni Ni Si Ni Ni Si Ni Ni Si Ni Ni Si Ni Ni Si Ni Ni Si Ni Ni Si Ni Ni Si Ni Ni Si Ni Ni Si Ni Ni Si Ni Ni Si Ni Ni Si Ni Ni Si Ni Ni Si Ni Ni Si Ni Ni Si Ni Ni Si Ni Ni Si Ni Ni Si Ni Ni Si Ni Ni Si Ni Ni Si Ni Ni Si Ni Ni Si Ni In Zr N Zr In Zr N Zr In Zr N Zr In Zr N Zr In Zr N Zr In Zr N Zr In Zr N Zr In Zr N Zr In Zr N Zr In Zr N Zr In Zr N Zr In Zr N Zr In Zr N Zr In Zr N Zr In Zr N Zr In Zr N Zr In Zr N Zr In Zr N Zr In Zr N Zr In Zr N Zr In Zr N Zr In Zr N Zr", "substrate_atoms": 144, "positions_from_the_learned_potential_A": [[-2.77, 9.62, 6.69], [-0.93, 5.88, 7.18], [-0.93, 8.19, 7.56], [-2.78, 6.6, 8.35], [-2.77, 8.83, 8.78], [-0.93, 5.17, 9.47], [-0.93, 7.62, 10.02], [-2.77, 6.39, 10.66], [-2.77, 9.02, 11.05], [-0.92, 5.75, 11.88], [-0.92, 8.4, 12.26], [-2.77, 7.16, 12.91], [-2.77, 9.62, 13.52], [-0.92, 5.94, 14.16], [-0.95, 8.24, 14.54], [-2.8, 6.58, 15.34], [-2.81, 8.86, 15.78], [-0.93, 5.17, 16.35], [-1.08, 7.59, 16.98], [-2.9, 6.21, 17.53], [-2.83, 9.03, 18.07], [-1.1, 5.65, 18.8], [-1.11, 8.2, 19.35], [-3.01, 7.01, 19.6], [4.62, 4.71, 6.69], [-0.93, 10.79, 7.18], [-0.93, 13.1, 7.56], [-2.78, 11.51, 8.35], [4.62, 3.92, 8.78], [-0.93, 10.08, 9.47], [-0.93, 12.53, 10.02], [-2.77, 11.3, 10.66], [4.62, 4.1, 11.05], [-0.92, 10.67, 11.88], [-0.92, 13.31, 12.26], [-2.77, 12.07, 12.91], [4.62, 4.7, 13.52], [-0.92, 10.85, 14.16], [-0.91, 13.14, 14.61], [-2.75, 11.51, 15.39], [4.68, 3.95, 15.86], [-0.95, 10.08, 16.45], [-0.85, 12.58, 17.25], [-2.68, 11.19, 17.64], [4.79, 4.47, 18.13], [-0.93, 10.49, 19.09], [-0.76, 13.65, 19.4], [-2.56, 12.3, 19.59], [0.92, 4.71, 6.69], [-4.62, 10.79, 7.18], [2.77, 3.28, 7.56], [0.92, 1.69, 8.35], [0.92, 3.92, 8.78], [-4.63, 10.08, 9.47], [2.77, 2.71, 10.02], [0.92, 1.48, 10.66], [0.92, 4.1, 11.05], [-4.62, 10.67, 11.88], [2.77, 3.48, 12.26], [0.92, 2.25, 12.91], [0.92, 4.7, 13.52], [-4.62, 10.85, 14.16], [2.81, 3.3, 14.6], [0.94, 1.66, 15.34], [0.96, 3.94, 15.78], [-4.6, 10.15, 16.47], [2.98, 2.83, 17.24], [1.06, 1.62, 17.58], [0.95, 4.25, 18.07], [-4.45, 10.75, 19.09], [2.99, 3.87, 19.38], [1.24, 2.49, 19.68], [0.92, 9.62, 6.69], [2.77, 5.88, 7.18], [2.77, 8.19, 7.56], [0.92, 6.6, 8.35], [0.92, 8.83, 8.78], [2.77, 5.17, 9.47], [2.77, 7.62, 10.02], [0.92, 6.39, 10.66], [0.92, 9.02, 11.05], [2.77, 5.75, 11.88], [2.77, 8.4, 12.26], [0.92, 7.16, 12.91], [0.92, 9.62, 13.52], [2.77, 5.94, 14.16], [2.77, 8.24, 14.52], [0.92, 6.59, 15.3], [0.89, 8.85, 15.76], [2.8, 5.19, 16.35], [2.7, 7.66, 16.9], [0.84, 6.4, 17.49], [0.77, 8.85, 18.08], [2.75, 5.92, 18.7], [2.58, 8.12, 19.32], [0.69, 6.91, 19.66], [-6.47, 9.62, 6.69], [2.77, 10.79, 7.18], [-4.62, 8.19, 7.56], [0.92, 11.51, 8.35], [-6.47, 8.83, 8.78], [2.77, 10.08, 9.47], [-4.62, 7.62, 10.02], [0.92, 11.3, 10.66], [-6.47, 9.02, 11.05], [2.77, 10.67, 11.88], [-4.62, 8.4, 12.26], [0.92, 12.07, 12.91], [-6.47, 9.62, 13.52], [2.77, 10.85, 14.16], [-4.64, 8.23, 14.59], [0.91, 11.5, 15.39], [-6.46, 8.87, 15.83], [2.74, 10.07, 16.41], [-4.75, 7.59, 17.17], [0.88, 11.03, 17.61], [-6.38, 9.3, 18.09], [2.61, 10.36, 19.03], [-4.65, 8.52, 19.39], [0.91, 12.13, 19.54], [-2.77, 4.71, 6.69], [6.47, 5.88, 7.18], [-0.93, 3.28, 7.56], [4.62, 6.6, 8.35], [-2.77, 3.92, 8.78], [6.47, 5.17, 9.47], [-0.93, 2.71, 10.02], [4.62, 6.39, 10.66], [-2.77, 4.1, 11.05], [6.47, 5.75, 11.88], [-0.92, 3.48, 12.26], [4.62, 7.16, 12.91], [-2.77, 4.7, 13.52], [6.47, 5.94, 14.16], [-0.91, 3.32, 14.53], [4.64, 6.58, 15.31], [-2.78, 3.94, 15.76], [6.52, 5.24, 16.45], [-0.85, 2.79, 16.97], [4.67, 6.56, 17.52], [-2.91, 4.02, 18.08], [-0.71, 1.12, 18.98], [-0.98, 3.46, 19.19], [4.62, 7.03, 19.72], [-2.55, 11.29, 33.63], [-2.77, 9.36, 31.17], [-0.98, 10.11, 29.99], [-2.55, 11.3, 28.77], [-2.77, 9.36, 26.35], [-2.56, 11.25, 23.95], [-0.99, 10.07, 22.73], [-2.77, 9.36, 21.34], [3.5, 4.59, 33.63], [3.28, 2.66, 31.17], [5.07, 3.41, 29.99], [3.5, 4.6, 28.77], [3.28, 2.66, 26.35], [3.48, 4.61, 23.94], [5.04, 3.38, 22.82], [3.22, 2.57, 21.66], [2.16, 7.72, 33.63], [1.93, 5.79, 31.17], [3.73, 6.53, 29.99], [2.16, 7.72, 28.77], [1.94, 5.78, 26.35], [2.14, 7.75, 23.92], [3.73, 6.57, 22.77], [2.04, 5.76, 21.45], [-4.57, 8.61, 33.63], [-4.79, 6.68, 31.17], [-3.0, 7.43, 29.99], [-4.57, 8.62, 28.77], [-4.78, 6.68, 26.35], [-4.57, 8.63, 23.92], [-2.96, 7.48, 22.76], [-4.78, 6.71, 21.54], [1.48, 1.91, 33.63], [-6.14, 9.81, 31.17], [-4.34, 10.55, 29.99], [1.48, 1.92, 28.77], [-6.13, 9.8, 26.35], [1.45, 1.86, 23.97], [-4.38, 10.47, 22.74], [-6.2, 9.76, 21.33], [0.14, 5.04, 33.63], [-0.08, 3.11, 31.17], [1.71, 3.85, 29.99], [0.14, 5.04, 28.77], [-0.08, 3.1, 26.35], [0.16, 5.08, 23.94], [1.68, 3.85, 22.82], [-0.1, 3.03, 21.68], [-1.21, 8.16, 33.63], [-1.43, 6.23, 31.17], [0.36, 6.98, 29.99], [-1.21, 8.17, 28.77], [-1.42, 6.23, 26.35], [-1.19, 8.21, 23.91], [0.41, 7.03, 22.77], [-1.34, 6.29, 21.49], [0.81, 10.84, 33.63], [0.59, 8.91, 31.17], [2.38, 9.66, 29.99], [0.81, 10.85, 28.77], [0.6, 8.91, 26.35], [0.82, 10.84, 23.93], [2.39, 9.67, 22.76], [0.65, 8.97, 21.38], [-0.53, 13.97, 33.63], [-0.76, 12.04, 31.17], [1.04, 12.79, 29.99], [-0.53, 13.98, 28.77], [-0.75, 12.04, 26.35], [-0.55, 13.97, 23.94], [1.03, 12.81, 22.78], [-0.78, 12.0, 21.58], [5.52, 7.27, 33.63], [5.29, 5.34, 31.17], [-0.31, 1.17, 29.99], [5.52, 7.28, 28.77], [5.3, 5.34, 26.35], [5.48, 7.25, 23.96], [-0.36, 1.11, 22.73], [5.27, 5.21, 21.43], [-3.22, 5.48, 33.63], [3.95, 8.47, 31.17], [-1.65, 4.3, 29.99], [-3.22, 5.49, 28.77], [3.96, 8.46, 26.35], [-3.19, 5.54, 23.94], [-1.62, 4.34, 22.79], [4.02, 8.57, 21.58]], "relaxed_positions_A": [[-2.77, 9.62, 6.69], [-0.93, 5.88, 7.18], [-0.93, 8.19, 7.56], [-2.78, 6.6, 8.35], [-2.77, 8.83, 8.78], [-0.93, 5.17, 9.47], [-0.93, 7.62, 10.02], [-2.77, 6.39, 10.66], [-2.77, 9.02, 11.05], [-0.92, 5.75, 11.88], [-0.92, 8.4, 12.26], [-2.77, 7.16, 12.91], [-2.77, 9.62, 13.52], [-0.92, 5.94, 14.16], [-0.94, 8.23, 14.55], [-2.79, 6.56, 15.36], [-2.8, 8.81, 15.8], [-0.93, 5.13, 16.35], [-1.07, 7.54, 17.03], [-2.9, 6.16, 17.56], [-2.83, 8.99, 18.09], [-1.1, 5.6, 18.84], [-1.12, 8.21, 19.38], [-3.02, 6.97, 19.63], [4.62, 4.71, 6.69], [-0.93, 10.79, 7.18], [-0.93, 13.1, 7.56], [-2.78, 11.51, 8.35], [4.62, 3.92, 8.78], [-0.93, 10.08, 9.47], [-0.93, 12.53, 10.02], [-2.77, 11.3, 10.66], [4.62, 4.1, 11.05], [-0.92, 10.67, 11.88], [-0.92, 13.31, 12.26], [-2.77, 12.07, 12.91], [4.62, 4.7, 13.52], [-0.92, 10.85, 14.16], [-0.91, 13.13, 14.6], [-2.76, 11.47, 15.4], [4.67, 3.89, 15.85], [-0.95, 10.05, 16.45], [-0.86, 12.53, 17.25], [-2.7, 11.16, 17.66], [4.76, 4.38, 18.1], [-0.93, 10.49, 19.13], [-0.79, 13.62, 19.4], [-2.58, 12.26, 19.64], [0.92, 4.71, 6.69], [-4.62, 10.79, 7.18], [2.77, 3.28, 7.56], [0.92, 1.69, 8.35], [0.92, 3.92, 8.78], [-4.63, 10.08, 9.47], [2.77, 2.71, 10.02], [0.92, 1.48, 10.66], [0.92, 4.1, 11.05], [-4.62, 10.67, 11.88], [2.77, 3.48, 12.26], [0.92, 2.25, 12.91], [0.92, 4.7, 13.52], [-4.62, 10.85, 14.16], [2.8, 3.29, 14.58], [0.94, 1.63, 15.35], [0.96, 3.89, 15.78], [-4.6, 10.1, 16.46], [2.94, 2.78, 17.21], [1.05, 1.55, 17.61], [0.94, 4.18, 18.06], [-4.45, 10.72, 19.11], [2.96, 3.81, 19.37], [1.22, 2.42, 19.7], [0.92, 9.62, 6.69], [2.77, 5.88, 7.18], [2.77, 8.19, 7.56], [0.92, 6.6, 8.35], [0.92, 8.83, 8.78], [2.77, 5.17, 9.47], [2.77, 7.62, 10.02], [0.92, 6.39, 10.66], [0.92, 9.02, 11.05], [2.77, 5.75, 11.88], [2.77, 8.4, 12.26], [0.92, 7.16, 12.91], [0.92, 9.62, 13.52], [2.77, 5.94, 14.16], [2.77, 8.24, 14.52], [0.92, 6.57, 15.32], [0.89, 8.81, 15.78], [2.8, 5.15, 16.34], [2.7, 7.62, 16.93], [0.85, 6.33, 17.52], [0.77, 8.83, 18.1], [2.74, 5.87, 18.73], [2.57, 8.09, 19.34], [0.67, 6.89, 19.68], [-6.47, 9.62, 6.69], [2.77, 10.79, 7.18], [-4.62, 8.19, 7.56], [0.92, 11.51, 8.35], [-6.47, 8.83, 8.78], [2.77, 10.08, 9.47], [-4.62, 7.62, 10.02], [0.92, 11.3, 10.66], [-6.47, 9.02, 11.05], [2.77, 10.67, 11.88], [-4.62, 8.4, 12.26], [0.92, 12.07, 12.91], [-6.47, 9.62, 13.52], [2.77, 10.85, 14.16], [-4.63, 8.22, 14.58], [0.91, 11.46, 15.4], [-6.46, 8.81, 15.84], [2.74, 10.04, 16.4], [-4.73, 7.55, 17.18], [0.88, 11.0, 17.63], [-6.39, 9.23, 18.1], [2.61, 10.34, 19.06], [-4.65, 8.5, 19.4], [0.9, 12.09, 19.59], [-2.77, 4.71, 6.69], [6.47, 5.88, 7.18], [-0.93, 3.28, 7.56], [4.62, 6.6, 8.35], [-2.77, 3.92, 8.78], [6.47, 5.17, 9.47], [-0.93, 2.71, 10.02], [4.62, 6.39, 10.66], [-2.77, 4.1, 11.05], [6.47, 5.75, 11.88], [-0.92, 3.48, 12.26], [4.62, 7.16, 12.91], [-2.77, 4.7, 13.52], [6.47, 5.94, 14.16], [-0.91, 3.31, 14.53], [4.64, 6.56, 15.33], [-2.79, 3.89, 15.77], [6.52, 5.19, 16.42], [-0.86, 2.74, 16.97], [4.67, 6.49, 17.55], [-2.91, 3.98, 18.08], [-0.73, 1.07, 18.99], [-0.98, 3.42, 19.21], [4.62, 7.01, 19.74], [-2.56, 11.31, 33.67], [-2.78, 9.38, 31.21], [-0.99, 10.12, 30.03], [-2.56, 11.31, 28.81], [-2.78, 9.37, 26.38], [-2.57, 11.26, 23.98], [-0.99, 10.1, 22.75], [-2.79, 9.39, 21.36], [3.49, 4.61, 33.67], [3.27, 2.68, 31.21], [5.06, 3.42, 30.03], [3.49, 4.61, 28.81], [3.28, 2.67, 26.38], [3.47, 4.61, 23.96], [5.03, 3.39, 22.86], [3.21, 2.57, 21.69], [2.15, 7.73, 33.67], [1.92, 5.8, 31.21], [3.72, 6.55, 30.03], [2.15, 7.74, 28.81], [1.93, 5.8, 26.38], [2.16, 7.78, 23.92], [3.72, 6.58, 22.78], [2.05, 5.78, 21.47], [-4.58, 8.63, 33.67], [-4.8, 6.7, 31.21], [-3.01, 7.44, 30.03], [-4.58, 8.63, 28.81], [-4.79, 6.69, 26.38], [-4.58, 8.65, 23.93], [-2.98, 7.51, 22.81], [-4.8, 6.73, 21.58], [1.47, 1.93, 33.67], [-6.14, 9.82, 31.21], [-4.35, 10.57, 30.03], [1.47, 1.93, 28.81], [-6.14, 9.82, 26.38], [1.43, 1.88, 23.98], [-4.39, 10.48, 22.76], [-6.23, 9.77, 21.36], [0.13, 5.05, 33.67], [-0.09, 3.12, 31.21], [1.7, 3.87, 30.03], [0.13, 5.06, 28.81], [-0.09, 3.12, 26.38], [0.15, 5.09, 23.95], [1.68, 3.88, 22.83], [-0.1, 3.03, 21.7], [-1.21, 8.18, 33.67], [-1.44, 6.25, 31.21], [0.35, 7.0, 30.03], [-1.22, 8.19, 28.81], [-1.43, 6.25, 26.38], [-1.19, 8.23, 23.92], [0.41, 7.05, 22.79], [-1.36, 6.32, 21.54], [0.8, 10.86, 33.67], [0.58, 8.93, 31.21], [2.37, 9.68, 30.03], [0.8, 10.87, 28.81], [0.59, 8.93, 26.38], [0.82, 10.85, 23.96], [2.38, 9.71, 22.76], [0.65, 9.02, 21.4], [-0.54, 13.99, 33.67], [-0.77, 12.06, 31.21], [1.03, 12.8, 30.03], [-0.54, 13.99, 28.81], [-0.76, 12.05, 26.38], [-0.55, 13.98, 23.95], [1.02, 12.83, 22.83], [-0.8, 12.0, 21.61], [5.51, 7.29, 33.67], [5.29, 5.36, 31.21], [-0.32, 1.19, 30.03], [5.51, 7.29, 28.81], [5.29, 5.35, 26.38], [5.47, 7.29, 23.97], [-0.39, 1.11, 22.74], [5.25, 5.21, 21.45], [-3.23, 5.5, 33.67], [3.94, 8.48, 31.21], [-1.66, 4.32, 30.03], [-3.23, 5.51, 28.81], [3.95, 8.48, 26.38], [-3.2, 5.55, 23.96], [-1.63, 4.37, 22.78], [4.01, 8.63, 21.56]], "largest_force_eV_per_A": 0.025}, "run_times": ["structure search with the learned potential PET-MAD and D3 (232 atoms): 786 s on 16 vCPUs (AMD EPYC).", "r²SCAN+rVV10 relaxation of a slab in our DFT code, 7 runs (88 to 232 atoms): 113 to 1,236 s each on 16 vCPUs (AMD EPYC, Intel Xeon).", "r²SCAN+rVV10 single point of a slab in our DFT code, 3 runs (232 atoms): 430 to 1,299 s each on 60 vCPUs (AMD EPYC, Intel Xeon).", "r²SCAN+rVV10 single point of a slab in our DFT code, 4 runs (88 to 144 atoms): 138 to 696 s each on 16 vCPUs (AMD EPYC, Intel Xeon)."]}